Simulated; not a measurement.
{"molecule": "YMe", "what": "How methylyttrium ionises, takes up an electron and breaks into ions, in the gas", "formula": "CH3Y", "ligands": {"Me": "methyl"}, "about": "Each species is calculated as one molecule in vacuum, in its lowest form found. Molecules are chosen to fill series, and some have never been made.", "series": ["The ions of MMe, in the gas", "The ions of YX, in the gas", "The ions of YMeₙ, in the gas", "Ions by the loss of Me from MMe, in the gas", "Ions by the loss of X from YX, in the gas", "Ions by the loss of Me from YMeₙ, in the gas"], "method": {"program": "PySCF 2.15.1, with density fitting. Our own code converges most of its orbitals, by direct minimisation, moves the atoms, and does some of its sums in a faster order.", "structures": "Relaxed in ωB97X-D3(BJ) and def2-TZVP (def2-SVP on C and H past 12 atoms), with core potentials beyond Kr, and with diffuse s and p functions for an anion. Differences of its forces gave the harmonic vibrations. Hirshfeld's charges and spins rest on spherical, spin-restricted Hartree–Fock atoms in their ground configurations, with fractional fillings.", "search": "A neutral's shapes, conformers and spins were searched with the learned potential OrbMol-v2, and then with DFT. Each ion was relaxed in its likely spins, first in def2-SVP, from the neutral's structure, from forms that the potential proposed and, with up to 8 atoms, from stretched and bent ones. It's the lowest form that any start reached, even if its bonds changed. Other isomers weren't searched for, and may lie lower.", "energies": "Differences of single points on those structures, with all electrons and scalar relativity (X2C), in x2c-TZVPPall with diffuse s, p and d functions (on H, x2c-TZVPall with a diffuse s). Each electronic state is the lowest found in ωB97X-D3(BJ), and the other methods start from it. Open shells are unrestricted, and so is a singlet where that was found to lower it. The main method is ωB97M-V, whose VV10 term is added after convergence, and B2GP-PLYP is a double hybrid. Each species has the spin that is lowest in ωB97M-V, unless all three other functionals put another lower. PBE0, and r²SCAN more so, tend to spread a hole or an extra electron too widely, which makes such ions too stable. An anion counts only if it holds its electron, in ωB97M-V and at its own structure, since the energy of one that doesn't depends on the basis.", "CCSD(T)": "On BHandHLYP's determinant of the same state, in x2c-QZVPPall with diffuse s to f functions (on H, x2c-TZVPPall with diffuse s and p). The empty orbitals are cut to the natural ones with fillings over about 10⁻⁴, and MP2 adds the rest. The valence is correlated, with the outer core of groups 1 to 12 and the filled d shell of groups 13 and 14. It isn't extrapolated to a complete basis.", "shared_terms": "Every method's value includes the same spin–orbit shift, from two-component X2C with Boettger's screening, in a split-valence basis, with 30% exact and 70% non-collinear Slater exchange, whose spin part is scaled where a transition metal's spin would otherwise change. In tests that scaling itself lowered a state by up to 0.14 eV (2% of an ionisation energy), and which states had it isn't recorded. The shift can also miss much of a degenerate level's lowering, which matters most in small radicals of heavy metals. Adiabatic values and thresholds are for 0 K, with the same unscaled zero-point energies. Vertical ones have none. An affinity is positive where the anion lies below the neutral.", "neutrals_whose_search_was_refined_in_PBE0-D3(BJ)_in_dft": ["CH3"]}, "checks_against_measurements": ["On 24 measured vertical ionisation energies of transition metals' compounds (d⁰ and d¹⁰ halides and oxides, metallocenes and two carbonyls), ωB97M-V is off by a mean of 0.22 eV (2.3%), which passes the limit of 5% that was set beforehand, as do its trends. It had no case like this one, so this counts as unchecked.", "On 23 measured adiabatic ionisation energies of transition metals' compounds (small oxides, carbonyls, Cp compounds and three monofluorides), ωB97M-V is off by a mean of 0.22 eV (2.9%), which passes the limit of 5% that was set beforehand, as do its trends. It had no case like this one, so this counts as unchecked.", "On 16 measured thresholds of dissociative ionisation (of halomethanes, three hydrides and three carbonyls), ωB97M-V is off by a mean of 0.25 eV (2.1%), which passes the limit of 3% that was set beforehand, as do its trends. It had no case like this one, so this counts as unchecked.", "Vertical affinities and the other thresholds have no check of their own."], "check_of_the_search": "120 of these molecules, of up to 25 atoms, were drawn at random and calculated again from other starts, with twice the search. Of 63 main-group ones, 59 kept their ionisation energies and adiabatic affinity within 0.05 eV (about 0.5% of an ionisation energy), and in 1 a value changed by over 0.2 eV or only one search found the ion. Of 57 with a transition metal, 54 kept their ionisation energies and adiabatic affinity within 0.05 eV (about 0.5% of an ionisation energy), and in none a value changed by over 0.2 eV or only one search found the ion.", "check_in_a_second_code": "Psi4 1.11 repeated ωB97M-V's single points for 56 small molecules drawn at random, from its own first guess and with no search for the electronic state. Of 99 adiabatic ionisation energies and affinities, 88 agree within 0.02 eV (about 0.2% of an ionisation energy, or 1% of an affinity), and 9 differ by over 0.1 eV. In 8 of those Psi4's total energies are the higher, as they would be if it stopped in a higher state. The median difference is 0.3 meV. ", "doubts": ["One determinant may give only part of the spin–orbit lowering of the free Y, so thresholds that produce it may be too high.", "Some of these results are doubtful; see the notes after them."], "ionisation": {"vertical_ionisation_energy": {"eV": {"ωB97M-V": 6.18, "PBE0-D3(BJ)": 5.98, "r²SCAN-D4": 5.78, "B2GP-PLYP-D3(BJ)": 6.08, "CCSD(T)": 6.23}, "agreement": "They agree on its sign, and span 0.45 eV (7% of ωB97M-V's).", "of_which_eV": {"spin–orbit": 0.0}}, "adiabatic_ionisation_energy": {"eV": {"ωB97M-V": 6.17, "PBE0-D3(BJ)": 5.96, "r²SCAN-D4": 5.8, "B2GP-PLYP-D3(BJ)": 6.08, "CCSD(T)": 6.22}, "agreement": "They agree on its sign, and span 0.42 eV (7% of ωB97M-V's).", "of_which_eV": {"zero-point": 0.01, "spin–orbit": 0.0}}, "the_ion's_relaxation_from_the_neutral's_structure_in_ωB97M-V_eV": -0.02, "the_orbital_that_is_emptied_in_ωB97M-V": {"percent_on": {"Y 5s": 82, "Y 4d": 11, "beyond the free atoms' filled and partly filled shells": 6}, "rms_radius_Å": 2.2, "without_that_electron_it_is_a": "doublet"}}, "attachment": {"notes": ["At the neutral's structure, YMe⁻ isn't bound in these calculations, so no vertical affinity is given.", "The lowest form found of YMe⁻ doesn't hold its electron in ωB97M-V."]}, "breaking": {"a_threshold_is": "The least energy that an electron has to bring, for two parts at rest in their lowest forms. An ion can appear later than that, since no barrier or rate of breaking is calculated, and attachment happens only at the molecule's resonances, which aren't calculated either. A negative threshold means that the step gives out energy. To break a bond into neutrals or an ion pair, an electron usually has to excite the molecule first, which can take several eV more than the energy given. Only the breaks that are listed were calculated, and another, such as one within a ligand or the loss of H2 or HX, may need less.", "breaks": [{"parts": [{"species": "Y", "name": "yttrium atom", "spins": {"Y": "doublet", "Y⁺": "singlet"}, "in_ωB97M-V_eV": {"adiabatic ionisation energy": 6.17}, "notes": ["The lowest form found of Y⁻ doesn't hold its electron in ωB97M-V."]}, {"species": "CH3", "name": "methyl radical", "spins": {"CH3": "doublet", "CH3⁺": "singlet", "CH3⁻": "singlet"}, "in_ωB97M-V_eV": {"adiabatic ionisation energy": 9.74, "adiabatic electron affinity": 0.05}}], "thresholds": [{"bond dissociation energy at 0 K": "YMe → Y + CH3", "eV": {"ωB97M-V": 2.83, "PBE0-D3(BJ)": 2.76, "r²SCAN-D4": 2.48, "B2GP-PLYP-D3(BJ)": 2.85, "CCSD(T)": 2.88}, "agreement": "They agree on its sign, and span 0.40 eV (14% of ωB97M-V's).", "of_which_eV": {"zero-point": -0.07, "spin–orbit": -0.04}}, {"dissociative ionisation": "e⁻ + YMe → Y⁺ + CH3 + 2 e⁻", "eV": {"ωB97M-V": 9.0, "PBE0-D3(BJ)": 9.01, "r²SCAN-D4": 8.64, "B2GP-PLYP-D3(BJ)": 8.97, "CCSD(T)": 8.99}, "agreement": "They agree on its sign, and span 0.37 eV (4% of ωB97M-V's).", "of_which_eV": {"zero-point": -0.07, "spin–orbit": -0.01}, "dissociation_energy_of_YMe⁺_into_these_in_ωB97M-V_eV": 2.83}, {"dissociative ionisation": "e⁻ + YMe → Y + CH3⁺ + 2 e⁻", "eV": {"ωB97M-V": 12.57, "PBE0-D3(BJ)": 12.75, "r²SCAN-D4": 12.63, "B2GP-PLYP-D3(BJ)": 12.62, "CCSD(T)": 12.68}, "agreement": "They agree on its sign, and span 0.18 eV (1% of ωB97M-V's).", "of_which_eV": {"zero-point": -0.03, "spin–orbit": -0.04}, "dissociation_energy_of_YMe⁺_into_these_in_ωB97M-V_eV": 6.4}, {"dissociative attachment": "e⁻ + YMe → Y + CH3⁻", "eV": {"ωB97M-V": 2.78, "PBE0-D3(BJ)": 2.83, "r²SCAN-D4": 2.61, "B2GP-PLYP-D3(BJ)": 2.9, "CCSD(T)": 2.82}, "agreement": "They agree on its sign, and span 0.29 eV (10% of ωB97M-V's).", "of_which_eV": {"zero-point": -0.1, "spin–orbit": -0.04}}, {"ion pair": "e⁻ + YMe → Y⁺ + CH3⁻ + e⁻", "eV": {"ωB97M-V": 8.95, "PBE0-D3(BJ)": 9.08, "r²SCAN-D4": 8.77, "B2GP-PLYP-D3(BJ)": 9.02, "CCSD(T)": 8.94}, "agreement": "They agree on its sign, and span 0.31 eV (3% of ωB97M-V's).", "of_which_eV": {"zero-point": -0.1, "spin–orbit": -0.01}}]}], "notes": ["In ωB97M-V the lowest dissociative ionisation here is e⁻ + YMe → Y⁺ + CH3 + 2 e⁻, at 9.00 eV. It's the lowest in the other methods too."]}, "structures": [{"species": "YMe", "spin": "singlet", "spins_relaxed": ["singlet", "triplet"], "starts_relaxed": {"by the learned potential": 34, "by DFT": 10}, "in_ωB97X-D3(BJ)": {"parts": [{"part": "Y", "count": 1, "Hirshfeld_charge_e": 0.3}, {"part": "Me", "count": 1, "distances_Å": {"Y–C": 2.26}, "Hirshfeld_charge_e": -0.3}], "zero_point_energy_eV": 0.884, "harmonic_wavenumbers_cm⁻¹": "310 310 480 1158 1424 1424 2993 3077 3080", "atoms_Å": "Y 0.000 0.000 0.000; C 0.905 -0.594 1.984; H 1.006 -1.685 2.074; H 1.909 -0.160 2.104; H 0.294 -0.247 2.829"}}, {"species": "YMe⁺", "spin": "doublet", "⟨S²⟩_in_ωB97M-V": 0.75, "starts_relaxed": {"by the learned potential": 10, "by DFT": 3}, "in_ωB97X-D3(BJ)": {"parts": [{"part": "Y", "count": 1, "Hirshfeld_charge_e": 1.14, "Hirshfeld_spin": 0.97}, {"part": "Me", "count": 1, "distances_Å": {"Y–C": 2.197}, "Hirshfeld_charge_e": -0.14, "Hirshfeld_spin": 0.03}], "zero_point_energy_eV": 0.894, "harmonic_wavenumbers_cm⁻¹": "342 343 531 1194 1401 1401 3012 3098 3101", "atoms_Å": "Y 0.000 0.000 0.000; C 0.855 -0.574 1.941; H 0.981 -1.663 2.010; H 1.842 -0.116 2.091; H 0.213 -0.261 2.775"}}], "notes_on_the_results": {"doubts": ["The methods disagree on the spin of Y⁺: the triplet is lower in PBE0-D3(BJ) and r²SCAN-D4, by up to 0.10 eV. The relaxed Y⁺ is taken as the singlet in every method.", "In ωB97M-V, Y⁺ is a mixture of spins (⟨S²⟩ is 0.51, against 0.00 for a pure singlet), and no energy is corrected for that."]}, "run_times": ["search over shapes, conformers and spins, with the learned potential OrbMol-v2 (5 atoms): 15 s on 4 vCPUs (Intel Xeon).", "ωB97X-D3(BJ) relaxations of a neutral species, with its vibrations, and its single points in four functionals and with spin–orbit coupling, and its ions at that structure, its Hartree–Fock orbitals and its dipole in small fields, in PySCF, 3 runs (1 to 5 atoms): 35 to 241 s each on 4 vCPUs (AMD EPYC).", "CCSD(T) in a quadruple-zeta basis, in PySCF, 7 runs (1 to 5 atoms): 9 to 61 s each on 4 vCPUs (AMD EPYC, Intel Xeon).", "search over the ions' shapes, conformers and spins, with the learned potential OrbMol-v2, 2 runs (4 to 5 atoms): 12 to 24 s each on 4 vCPUs (AMD EPYC).", "ωB97X-D3(BJ) relaxations of a cation, with its vibrations, and its single points in four functionals and with spin–orbit coupling, in PySCF, 3 runs (1 to 5 atoms): 17 to 105 s each on 4 vCPUs (AMD EPYC, Intel Xeon).", "ωB97X-D3(BJ) relaxations of an anion, in PySCF, 2 runs (1 to 5 atoms): 60 to 198 s each on 4 vCPUs (AMD EPYC, Intel Xeon).", "ωB97X-D3(BJ) relaxations of an anion, with its vibrations, and its single points in four functionals and with spin–orbit coupling, in PySCF (4 atoms): 29 s on 4 vCPUs (AMD EPYC)."]}